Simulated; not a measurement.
{"formula": "MoFe2Ni9", "space_group": "P4/mmm", "property": "plasma frequency and Fermi velocity", "method": {"name": "r²SCAN", "program": "The DFT code and BoltzTraP2 26.3.1", "known_error": "In our tests on 28 metals, its plasma frequencies missed the measured ones by 13% in the median and were mostly too high, most of all in the magnets Fe and FeSn, at 1.7 and 2.6 times the measured."}, "notes": ["BoltzTraP2 interpolated the bands from 980 irreducible k-points. The sums over the Fermi surface are at 300 K, without spin–orbit coupling. The plasma frequency is Drude's, unscreened. All electrons are taken to have one mean free path λ, which isn't calculated. Correlations that make electrons heavier are left out.", "These are the figures of the magnetic order that is given, and can change much with that order.", "The remaining notes are on the crystal's structure and ground state.", "r²SCAN puts the magnetic metals Cr, Fe and Co too low in energy beside many of their compounds, so one that has been made can seem unstable, most of all where that element is among its competing phases.", "r²SCAN can give a metal moments that are too large, or that the real one lacks, and can choose the wrong order."], "caution": "The crystal's structure or ground state is in some doubt; see the notes after the results.", "values": {"plasma_frequency_eV": 2.81, "rms_fermi_velocity_1e5_m_per_s": 2.23, "resistivity_times_mean_free_path_1e-16_ohm_m2": 17.5, "lowest_plasma_frequency_eV": 1.99, "highest_plasma_frequency_eV": 3.13, "resistivity_times_mean_free_path_along_best_axis_1e-16_ohm_m2": 14.6, "resistivity_times_mean_free_path_along_worst_axis_1e-16_ohm_m2": 29.5, "spin_polarisation_of_current_percent": 32}, "structure": {"cell": {"a": 3.542, "c": 10.626}, "sites": [["Mo", "1a", 0, 0, 0], ["Fe", "2g", 0, 0, 0.3386], ["Ni", "1c", 0.5, 0.5, 0], ["Ni", "2e", 0, 0.5, 0.5], ["Ni", "2h", 0.5, 0.5, 0.3352], ["Ni", "4i", 0, 0.5, 0.1703]], "relaxed_in": "r²SCAN", "starting_structure": "a calculated one from the Alexandria database"}, "ground_state": {"method": "r²SCAN", "program": "dft", "energy_above_hull_meV_per_atom": 45, "magnetic_order": "ferromagnetic", "kind_of_order_is_decided_in_this_method": false}, "notes_on_the_results": {"notes": ["The plasma frequency is 3.13 eV in the ab plane and 1.99 along c, with a root mean square of 2.81.", "The resistivity times λ is 14.6 × 10⁻¹⁶ Ω m² in the ab plane and 29.5 along c, with a harmonic mean of 17.5.", "The mean plasma frequency is 2.28 eV for the majority spin and 1.64 eV for the minority spin, which add in squares. In these sums the two spins have 0.29 and 0.39 states per eV and atom, with root-mean-square velocities of 2.78 and 1.72 × 10⁵ m/s. With one relaxation time, the current's spin polarisation is 32%, in favour of the majority spin.", "The remaining notes are on the crystal's structure and ground state.", "The magnetic order is undecided, since the lowest states are too close to rank with confidence."]}, "run_times": {"this_property": ["r²SCAN single point with band energies, 11 runs (12 atoms, 784 k-points, spin-polarised): from 17 s (bands at 177 k-points) to 83 s (bands at 245 k-points) on 16 vCPUs, summing to 8.3 min.", "BoltzTraP2, band interpolation and Boltzmann transport, 4 runs (12 atoms, 24 bands): from 7 s (60 irreducible k-points) to 13 s (980 irreducible k-points) on 4 vCPUs (AMD EPYC), summing to 35 s.", "Together these used 2.3 vCPU-hours."]}}